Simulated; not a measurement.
{"formula": "Cs3UF6", "space_group": "C2/m", "property": "effective masses", "method": {"name": "r²SCAN+U without spin–orbit coupling or phonons, as the bare bands' conductivity masses, averaged over each edge's carriers at 300 K", "program": "The DFT code and BoltzTraP2 26.3.1"}, "notes": ["A carrier's mass is the harmonic mean over directions.", "The distance to the next band is the least at one k-point, among the states within 0.1 eV of the edge.", "A density-of-states mass is that of one band with both spins which would hold as many carriers.", "The moments are held in their order, which a real crystal may have lost at 300 K. Another order, even of nearly the same energy, can halve or double a heavy mass.", "Values are capped at 50 mₑ. A heavier mass is only rough, and the interpolation's noise can make it far too light.", "These masses can depend strongly on the U, and with the same U two codes differed by a quarter in one of our tests. Real carriers in such a crystal may hop as small polarons, which are left out.", "In reality an actinide's 5f bands are much changed by spin–orbit coupling and by correlation, which are left out, so the figures for any edge that is made of them are only a rough guide.", "Coordinates of k are in the reciprocal axes of the conventional cell.", "The remaining notes are on the crystal's structure and ground state.", "The ground state's moments on uranium are the spins alone, without the orbital moments that spin–orbit coupling brings. The real moments on uranium, and their order, may be quite different, or they may vanish.", "The ground state's two gaps alone don't show whether spin–orbit coupling has inverted the bands.", "In our tests on UO₂, CeO₂ and CeF₃, the gap in r²SCAN+U was about 1 to 3 eV too narrow (against the measured gaps in Chen and Kaltsoyannis, J. Phys. Chem. C 126, 11426, 2022; Lukens et al., Chemical Science, 2023; and Itoh et al., Journal of Luminescence, 2009).", "With spin–orbit coupling a gap in r²SCAN+U is usually too narrow, unless the bands are inverted, so it needn't be nearer the real one than the gap without.", "r²SCAN+U can choose the wrong magnetic order, or give one to a crystal that really has none."], "caution": "Some of these results are doubtful; see the notes after them.", "values": {"electron_mass_mₑ": 0.5, "electron_masses_by_direction_mₑ": {"at 7° from the normal to the bc plane": 0.46, "along b": 0.49, "at 7° from c": 0.56}, "electron_density_of_states_mass_mₑ": 0.32, "effective_density_of_conduction_states_at_300_K_per_cm3": 4.6e+18, "conduction_bottom_at": "Γ", "distance_to_the_next_conduction_band_of_its_spin_eV": 1.59, "distance_to_the_conduction_bottom_of_the_other_spin_eV": 0.08, "hole_mass_mₑ": "over 50", "hole_masses_by_direction_mₑ": {"along b": "over 50", "at 2° from c": "over 50", "at 2° from the normal to the bc plane": "over 50"}, "hole_density_of_states_mass_mₑ": 40, "effective_density_of_valence_states_at_300_K_per_cm3": 6.3e+21, "valence_top_at": "zone-boundary point k = (0.5, 0.5, 0)", "distance_to_the_next_valence_band_of_its_spin_eV": 0.0, "distance_to_the_valence_top_of_the_other_spin_eV": "over 3"}, "structure": {"cell": {"a": 12.098, "b": 7.026, "c": 7.231, "beta": 123.91}, "sites": [["Cs", "2a", 0, 0, 0], ["Cs", "4i", 0.2456, 0, 0.7276], ["U", "2d", 0, 0.5, 0.5], ["F", "4i", 0.2879, 0, 0.1717], ["F", "8j", 0.0701, 0.2698, 0.3551]], "relaxed_in": "r²SCAN+U (U = 1 eV on uranium)", "starting_structure": "a calculated one from the Alexandria database"}, "ground_state": {"method": "r²SCAN+U", "program": "dft", "energy_above_hull_meV_per_atom": 19, "magnetic_order": "ferromagnetic", "kind_of_order_is_decided_in_this_method": false}, "notes_on_the_results": {"notes": ["The valence band comes within 0.02 eV of its top at Γ too.", "Holes, whose edge lies at the zone-boundary point k = (0.5, 0.5, 0): 970 mₑ along b, 1200 at 2° from c and 7000 at 2° from the normal to the bc plane, with a harmonic mean of 1500. Their band comes within 0.02 eV of that edge at Γ, where the gap counts as direct. Their density-of-states mass, that of one band with both spins which would hold as many carriers as all their valleys do, is 39.8 mₑ. At the edge's own wavevector, the next band of its spin lies 0.02 eV lower. Among the states within 0.1 eV of the edge, that vertical distance falls to zero. The other spin's edge lies about 5.77 eV lower.", "The gap of these bands, 0.65 eV, is well under HSE06's, 1.28, so their edges may be other states than the real ones, or have other shapes.", "The remaining notes are on the crystal's structure and ground state.", "The magnetic order is undecided, since the lowest states are too close to rank with confidence."], "on_the_method": {"known_error": "We have no test on magnets or on bands as narrow as its holes', whose masses depend strongly on the functional and the U, and whose real carriers often hop as small polarons."}}, "run_times": {"this_property": ["r²SCAN+U single point with band energies, 7 runs (10 atoms, 162 k-points, spin-polarised): from 22 s (bands at 1 k-point) to 73 s (bands at 320 k-points) on 16 vCPUs, summing to 4.5 min.", "BoltzTraP2, band interpolation and Boltzmann transport (10 atoms, 5 bands, 286 irreducible k-points): 15 s on 4 vCPUs (AMD EPYC).", "Together these used 73 vCPU-minutes."]}}